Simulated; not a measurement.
{"material": "amorphous Si₇₃Mg₂₇ oxynitride with 73% N", "nominal_atomic_percent": {"Mg": 11.91, "N": 40.8, "O": 15.09, "Si": 32.2}, "how_its_cells_were_made": "The learned potential PET-MAD-S 1.6 cooled 6 melts of about 102 atoms (starting temperature 3600 to 4300 K) at 79 to 94 K/ps, with its pressure corrected to DFT's, to 45% of their starting temperature, and then to 300 K in a few ps. VASP, in r²SCAN+rVV10 without spin, then relaxed each glass's atoms and volume at 0 K. Springs kept the hot anions from pairing. So fast a quench leaves more disorder than a real glass has, and the composition may really crystallise or unmix.", "cell": "Number 5 of 6. One cell's values scatter about the glass's.", "atoms_in_the_cell": {"Mg": 13, "N": 42, "O": 16, "Si": 33}, "structure": {"method": "A learned potential's quench, last relaxed in r²SCAN+rVV10 by our DFT code.", "cubic_cell_side_angstrom": 10.548, "positions_angstrom": {"Mg": [[8.0, 2.79, 6.54], [3.37, 9.15, 9.25], [10.01, 7.08, 2.61], [2.24, 1.78, 0.24], [0.1, 4.12, 0.54], [4.79, 3.5, 7.67], [4.3, 5.33, 5.38], [7.34, 8.02, 8.79], [4.13, 0.23, 5.81], [7.98, 9.91, 2.35], [7.11, 4.48, 9.8], [5.68, 8.93, 3.63], [9.64, 1.93, 3.36]], "N": [[4.86, 10.51, 0.36], [0.27, 9.86, 5.53], [8.04, 6.12, 2.54], [6.01, 0.42, 2.9], [3.23, 10.44, 2.75], [4.04, 1.91, 8.82], [8.19, 9.8, 6.53], [0.55, 0.58, 3.14], [6.97, 3.05, 2.72], [9.61, 3.96, 3.53], [6.74, 1.46, 7.51], [4.75, 4.93, 9.37], [1.39, 2.28, 8.01], [0.18, 9.99, 7.92], [2.86, 10.17, 7.26], [0.13, 6.49, 0.66], [1.41, 8.02, 9.28], [1.56, 8.43, 3.79], [7.86, 6.43, 10.23], [1.47, 7.64, 6.6], [0.34, 2.08, 0.18], [2.52, 2.74, 3.21], [8.48, 3.85, 0.86], [4.19, 2.16, 1.24], [5.84, 9.72, 5.66], [5.61, 6.16, 1.16], [3.02, 3.69, 6.14], [6.86, 8.57, 1.38], [5.19, 8.04, 9.65], [3.06, 6.39, 0.04], [4.93, 2.24, 4.8], [2.34, 3.87, 0.44], [8.62, 1.1, 1.6], [0.03, 4.41, 6.41], [2.01, 5.16, 8.29], [6.6, 2.11, 10.24], [5.63, 6.22, 4.02], [9.07, 1.2, 9.29], [8.14, 5.46, 5.25], [6.98, 7.23, 7.0], [7.96, 4.51, 7.79], [10.08, 6.31, 8.38]], "O": [[2.8, 6.22, 4.71], [2.25, 0.21, 9.68], [10.12, 3.8, 9.03], [4.09, 7.85, 2.72], [9.54, 8.94, 3.11], [3.8, 4.89, 2.58], [0.11, 6.33, 4.43], [9.53, 1.6, 6.51], [2.53, 1.17, 5.05], [7.44, 1.47, 4.92], [5.74, 4.77, 6.52], [9.26, 8.39, 9.52], [2.07, 8.53, 1.19], [7.43, 8.05, 4.42], [10.5, 9.97, 0.31], [6.99, 10.0, 9.48]], "Si": [[2.62, 1.03, 8.3], [3.31, 2.67, 4.82], [9.72, 0.01, 6.64], [7.28, 6.41, 4.08], [3.25, 3.55, 1.85], [0.26, 9.63, 3.86], [7.39, 1.04, 9.02], [9.81, 4.95, 4.91], [7.16, 6.88, 1.16], [7.12, 8.55, 6.0], [1.63, 3.83, 7.12], [1.54, 7.11, 4.94], [1.65, 7.25, 0.27], [1.37, 9.4, 6.79], [0.12, 9.25, 9.4], [6.95, 0.41, 6.2], [8.26, 4.32, 2.5], [2.74, 8.79, 2.63], [2.09, 1.07, 3.44], [6.23, 1.89, 3.8], [9.62, 4.8, 7.83], [5.96, 9.25, 0.06], [9.49, 6.8, 9.94], [7.14, 5.57, 6.71], [4.75, 6.47, 10.22], [7.58, 2.4, 1.17], [4.92, 1.64, 10.24], [1.18, 6.73, 8.04], [3.01, 4.87, 9.75], [10.51, 2.21, 9.05], [4.61, 0.59, 1.95], [9.76, 0.87, 0.38], [4.73, 6.22, 2.62]]}}, "density": {"method": "The volume that VASP's r²SCAN+rVV10 gave after the learned potential's quench.", "known_error": "It was 4% from the measured density (root mean square) in 45 oxide glasses and dense films.", "g_per_cm3": 2.95}, "thermal_conductivity": {"method": "Calculated by the harmonic theory of Allen and Feldman, in r²SCAN+rVV10 without spin, by our plane-wave PAW DFT code. That relaxed the cell's atoms again at its volume, to 0.003 eV/Å, and found its force constants by perturbation theory, at 500 eV and Γ. They were interpolated to 4×4×4 wavevectors, with the long-ranged forces of the Born charges. A mode's diffusivity sums its couplings to the others by the heat flux, and we gave that sum's delta function a Gaussian's standard deviation of 1.6 meV, which is four spacings of the lower half of the modes. The modes have Bose–Einstein statistics, and the structure is frozen at every temperature. Anharmonicity, the long free paths of sound waves, any electrons' heat and a film's interfaces are left out.", "known_error": "It usually reads low, and it failed its check on films. For about 55 bulk oxide glasses at room temperature, it gave a median 0.8 of the measured value, and 0.65 to 1.1 for eight in ten. About a quarter of those were measured as diffusivities, which we multiplied by our own heat capacities. For 19 oxide and nitride films the median was 0.8 too, but that range was 0.5 to 1.6, and it predicted the changes between one laboratory's films no better than assuming none. In–Zn and In–Ga–Zn oxides read 0.45 to 0.75, and no oxide of Hf or Zr could be checked. Other temperatures are nearly unchecked, and the cold values can be much lower still, as Si₃N₄'s was at 100 K.", "at_300_k_w_per_m_k": 1.27, "along_x_y_and_z_at_300_k_w_per_m_k": [1.26, 1.34, 1.2], "by_temperature_w_per_m_k": {"100 K": 0.493, "150 K": 0.779, "200 K": 0.993, "250 K": 1.15, "300 K": 1.27, "400 K": 1.42, "500 K": 1.52, "600 K": 1.58}}, "dielectric_response": {"method": "Perturbation theory in r²SCAN+rVV10 by our DFT code, on a shifted 2×2×2 mesh, with the ions' part from the harmonic modes at Γ. One soft mode can dominate that part in a cell.", "known_error": "These weren't themselves checked against measurements. In 356 oxide cells both constants were a median 2% above those of a method in VASP, whose static constant erred by about 25% against measured oxides. That one was 1.6 to 1.8 times too high for five of nine films with much La or Zr, and only 0.4 to 0.6 of the four highest measured constants, those of Nb₂O₅, SrTa₂O₆, LaLuO₃ and a bismuth borate.", "electronic_dielectric_constant": 3.64, "static_dielectric_constant": 11.2, "mean_born_charges_e": {"Mg": 2.13, "N": -2.35, "O": -2.0, "Si": 3.13}}, "run_times": ["r²SCAN+rVV10 relaxation, perturbation theory with a field and Allen–Feldman sums in our DFT code (104 atoms): 417 s on 16 vCPUs (AMD EPYC)."]}